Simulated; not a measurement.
{"formula": "Li3MnSbO6", "space_group": "C2", "property": "refractive index and optical absorption", "method": {"name": "r²SCAN+U by independent particles, moved to HSE06's gap, without excitons, local fields, phonons or spin–orbit coupling", "program": "dft", "known_error": "We have no test on magnets, and in our tests on 54 other crystals with direct gaps over 1.2 eV, it missed the refractive index measured below the gap by 3% on average."}, "notes": ["In a magnet one shift for all transitions is crude, and those within an ion's own shell, which colour many such crystals, are missing. If p, d or f levels of Sb form a band edge, spin–orbit coupling mixes them, which can brighten a weak or forbidden transition, though not one that parity forbids, and can shrink the spread between polarisations.", "The onsets share the error of HSE06's gap. In our tests on 44 magnetic insulators of 3d metals, HSE06 missed the measured gap, mostly an edge of absorption, by 0.7 eV on average, and was usually too wide.", "The remaining notes are on the crystal's structure and ground state.", "In our tests on oxides, the gap in r²SCAN with a U missed measured ones by 0.5 eV on average, and was about as often too wide as too narrow.", "r²SCAN+U can choose the wrong magnetic order, or give one to a crystal that really has none."], "caution": "The crystal's structure or ground state is in some doubt; see the notes after the results.", "structure": {"cell": {"a": 5.148, "b": 8.737, "c": 5.245, "beta": 111.95}, "sites": [["Li", "2a", 0, 0, 0], ["Li", "2a", 0, 0.3731, 0], ["Li", "2b", 0, 0.848, 0.5], ["Mn", "2b", 0, 0.5212, 0.5], ["Sb", "2b", 0, 0.1844, 0.5], ["O", "4c", 0.2136, 0.3611, 0.7262], ["O", "4c", 0.2373, 0.5222, 0.2892], ["O", "4c", 0.2396, 0.1722, 0.282]], "relaxed_in": "r²SCAN+U (U = 1.7 eV on Mn)", "starting_structure": "a calculated one from the Open Quantum Materials Database"}, "values": {"refractive_index_at_long_wavelengths": 1.99, "electronic_permittivity": 3.95, "refractive_index_at_589_nm": 2.05, "refractive_index_at_589_nm_by_polarisation": {"nearly perpendicular to the ab plane": 1.93, "along b": 2.09, "at 3° from a": 2.12}, "birefringence_at_long_wavelengths": 0.158, "birefringence_at_589_nm": 0.182, "abbe_number": 22, "onset_of_direct_absorption_at_1_per_μm_eV": 4.33, "onset_above_band_gap_eV": 0.12, "onset_of_direct_absorption_at_10_per_μm_eV": 4.54, "direct_absorption_at_589_nm_per_μm": 0, "efficiency_of_an_ideal_solar_cell_0.5_μm_thick_by_direct_absorption_percent": 0.0}, "ground_state": {"method": "r²SCAN+U", "program": "dft", "energy_above_hull_meV_per_atom": 46, "magnetic_order": "antiferromagnetic"}, "notes_on_the_results": {"notes": ["Every transition is moved up by 1.28 eV, which makes the least direct gap 4.32 eV, as in HSE06. The band gap in HSE06 is 4.22 eV, and without phonons nothing is absorbed between the two.", "The transition across r²SCAN+U's least direct gap is weak: its Kane energy 2|p|²/m is 0.01 eV, as a mean over polarisations. The first transition at that point whose mean Kane energy is 1 eV or more lies 2.46 eV higher.", "Some polarisation reaches 1 per μm at 4.32 eV, and at 4.47 eV all of them do, a spread of 0.15 eV. The first polarisation lies along b and the last at 16° from c, 90° apart. In between, the strongest absorption falls back to 1.9 per μm, at 4.37 eV.", "Up to 11 eV, the mean ε₂, smoothed by 0.1 eV, has peaks of 4.6 at 5.0 eV, 4.0 at 5.6 eV and 5.3 at 6.8 eV.", "The remaining notes are on the crystal's structure and ground state.", "Another structure of this formula, one from OQMD in space group C2 too but with its atoms arranged differently, lies 6 meV per atom below the crystal."]}, "run_times": {"this_property": ["HSE06 single point with band energies (22 atoms, 32 k-points, bands at 1 k-point, spin-polarised): 61 s on 16 vCPUs (Intel Xeon).", "r²SCAN+U single point with independent-particle optics (22 atoms, 256 k-points, 139 bands, k·p interpolation between the k-points, spin-polarised): 2.4 min on 16 vCPUs (Intel Xeon).", "r²SCAN+U single point with independent-particle optics (22 atoms, 256 k-points, 1 k-point for the optics, 42 empty bands, spin-polarised): 55 s on 16 vCPUs (Intel Xeon).", "Together these used 69 vCPU-minutes."]}}